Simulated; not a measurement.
{"formula": "BaAgSF", "space_group": "P4/nmm", "property": "band gap under pressure", "method": {"name": "r²SCAN, from cells of slightly less and more volume with the shape and atoms relaxed, at 0 K", "program": "dft", "known_error": "In our tests of r²SCAN on nine mostly stiff crystals without moments, the gap's dE/d ln V was on average 1.0 eV from the measured one and its dE/dP 7 meV per GPa, though a soft crystal's error per GPa can be many times that."}, "notes": ["The remaining notes are on the crystal's structure and ground state.", "r²SCAN puts Cu's and Ag's filled d levels too high, so such a compound's gap is typically 0.6 to 1.1 eV too narrow, and can close."], "values": {"gap_slope_with_pressure_meV_per_GPa": 47.1, "gap_slope_with_log_volume_eV": -2.72, "least_direct_gap_slope_with_log_volume_eV": -2.72, "hydrostatic_bulk_modulus_GPa": 57.7}, "structure": {"origin_choice": 2, "cell": {"a": 4.245, "c": 9.367}, "sites": [["Ag", "2a", 0.75, 0.25, 0], ["Ba", "2c", 0.25, 0.25, 0.3339], ["S", "2c", 0.25, 0.25, 0.8238], ["F", "2b", 0.75, 0.25, 0.5]], "relaxed_in": "r²SCAN", "starting_structure": "a calculated one from the Materials Project"}, "ground_state": {"method": "r²SCAN", "program": "dft", "energy_above_hull_meV_per_atom": 0, "band_gap_eV": 1.9, "magnetic_order": "none"}, "notes_on_the_results": {"notes": ["With 2% less and more volume (steps of 0.02 in ln V), and the shape and atoms relaxed, the pressure changes by +1.21 and −1.10 GPa, which is a bulk modulus of 57.7 GPa. Each 1% of volume changes a by 0.27% and c by 0.45%.", "The r²SCAN gap changes by +54 meV when squeezed and by −54 meV when stretched, so dE/d ln V is −2.72 eV and dE/dP is 47.1 meV per GPa.", "The gap stays direct, so the least direct gap has nearly the same slope."]}, "run_times": {"this_property": ["r²SCAN relaxation in a fixed cell, 7 runs (8 atoms, 216 k-points): from 9 s (1 step) to 36 s (5 steps) on 4 vCPUs (AMD EPYC), summing to 2.3 min.", "r²SCAN single point with band energies, 3 runs (8 atoms, 64 k-points, bands at 30 k-points): 4 to 5 s each on 4 vCPUs (AMD EPYC), summing to 14 s.", "Together these used 10 vCPU-minutes."]}}